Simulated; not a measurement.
{"formula": "TlTi2Br6", "space_group": "C2/m", "property": "electric field gradients and quadrupole couplings", "method": {"name": "r²SCAN+U+rVV10 (U = 1.4 eV on Ti)", "program": "dft", "known_error": "In our tests on 74 crystals, none a known magnet or with a U, 83 quadrupole couplings lay typically 10% from the measured ones, but small ones can be far off, and in four salts with nearly degenerate d orbitals Fe's Mössbauer splittings were mostly 1.6 to 3 times too large."}, "notes": ["The gradients are for atoms at rest. Vzz is the tensor's principal value of largest size. A coupling is the size of eQVzz/h, for the isotope's tabulated quadrupole moment Q (Stone, IAEA, INDC(NDS)-0833, 2021). A site's number counts its element's sites in the structure's order.", "Spin–orbit coupling is left out, which can move the gradients at and beside Tl. In our tests it moved some heavy elements' by next to nothing, and Bi's in Bi₂Se₃ by over half.", "We haven't compared a gradient at Tl with measurement, so the known error doesn't cover it.", "The gradients are those of the magnetic state, whose order, uneven filling of the orbitals or slight distortion can give a site a gradient or an asymmetry that the structure's symmetry forbids. Where it makes a site's atoms differ, the largest is given. An NQR line leaves out the hyperfine field of that order, which would split it.", "The remaining notes are on the crystal's structure and ground state.", "In our tests on five chlorides and bromides, the gap in r²SCAN with a U was up to 1.5 eV too narrow.", "r²SCAN+U+rVV10 can choose the wrong magnetic order, or give one to a crystal that really has none.", "With a U, an order of the d orbitals can distort a crystal far more than it really does."], "caution": "The crystal's structure or ground state is in some doubt; see the notes after the results.", "structure": {"cell": {"a": 6.79, "b": 11.472, "c": 7.412, "beta": 90.59}, "sites": [["Tl", "2a", 0, 0, 0], ["Ti", "4h", 0, 0.3416, 0.5], ["Br", "4i", 0.3735, 0, 0.7236], ["Br", "8j", 0.1724, 0.1767, 0.3029]], "relaxed_in": "r²SCAN+U+rVV10 (U = 1.4 eV on Ti)", "starting_structure": "a calculated one from the Alexandria database"}, "values": {"sites": {"Tl": {"Vzz_1e21_V_per_m2": -8.6, "asymmetry": 0.28}, "Ti": {"Vzz_1e21_V_per_m2": 5.01, "asymmetry": 0.66, "isotope": "49Ti", "quadrupole_coupling_size_MHz": 29.9, "highest_NQR_line_MHz": 6.11}, "Br1": {"Vzz_1e21_V_per_m2": -17.5, "asymmetry": 0.13, "Vzz_axis": "at 88° to its shortest bond (to Ti)", "isotope": "79Br", "quadrupole_coupling_size_MHz": 131, "highest_NQR_line_MHz": 65.5}, "Br2": {"Vzz_1e21_V_per_m2": -16.1, "asymmetry": 0.12, "Vzz_axis": "at 90° to its shortest bond (to Ti)", "isotope": "79Br", "quadrupole_coupling_size_MHz": 120, "highest_NQR_line_MHz": 60.1}}}, "ground_state": {"method": "r²SCAN+U+rVV10", "program": "dft", "energy_above_hull_meV_per_atom": 32, "magnetic_order": "ferromagnetic", "kind_of_order_is_decided_in_this_method": false}, "notes_on_the_results": {"notes": ["By Löwdin's projections, Br1's p orbital along the axis of Vzz holds 1.91 electrons, and the two across it 1.75 each on average; Br2's p orbital along the axis of Vzz holds 1.92 electrons, and the two across it 1.77 each on average. These counts move charge from anions to cations, so they compare only between sites with like neighbours, and to about 0.03 electron. In our tests an imbalance of under 0.2 electron followed the gradient poorly.", "The remaining notes are on the crystal's structure and ground state.", "The crystal's relaxation began in space group P-31m with 9 atoms in the primitive cell, and didn't keep that symmetry.", "The magnetic order is undecided, since the lowest states are too close to rank with confidence.", "The electrons with a U may settle in several states, and this is the lowest that a search found in this cell."]}, "run_times": {"this_property": ["r²SCAN+U+rVV10 single point with electric field gradients (9 atoms, 196 k-points, spin-polarised): 39 s on 16 vCPUs (Intel Xeon).", "r²SCAN+U+rVV10 single point (9 atoms, 196 k-points, spin-polarised): 43 s on 16 vCPUs (Intel Xeon).", "Together these used 22 vCPU-minutes."]}}